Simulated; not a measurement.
{"formula": "GdF3", "space_group": "Pnma", "property": "a calculation that gave no result", "of": {"calculation": "magnetocrystalline anisotropy", "settings": {"functional": "r2SCAN", "self-consistent": true}}, "method": {"name": "magnetocrystalline anisotropy, for the crystal as relaxed in r²SCAN", "program": "dft"}, "notes": ["The remaining notes are on the crystal's structure and ground state.", "The gap of a halide in r²SCAN is typically 25 to 35% too narrow, by our tests.", "r²SCAN can choose the wrong magnetic order, or give one to a crystal that really has none."], "caution": "The crystal's structure or ground state is in some doubt; see the notes after the results.", "structure": {"cell": {"a": 6.561, "b": 6.982, "c": 4.387}, "sites": [["Gd", "4c", 0.1314, 0.25, 0.0647], ["F", "4c", 0.4798, 0.25, 0.9199], ["F", "8d", 0.1653, 0.564, 0.8878]], "relaxed_in": "r²SCAN", "starting_structure": "a calculated one from the Open Quantum Materials Database"}, "ground_state": {"method": "r²SCAN", "program": "dft", "energy_above_hull_meV_per_atom": 0, "magnetic_order": "ferromagnetic", "kind_of_order_is_decided_in_this_method": false}, "notes_on_the_results": {"notes": ["The anisotropy is not settled, since the spins' response to spin–orbit coupling comes out unstable. An unstable response may be the method's fault, or the calculated collinear order may be no minimum.", "The remaining notes are on the crystal's structure and ground state.", "The magnetic order is undecided, since the lowest states are too close to rank with confidence.", "The gap depends on the order: in r²SCAN and on the same k-points, another state, with opposed spins and no net moment, has a gap that is 0.13 eV wider."]}, "run_times": {"this_calculation": ["r²SCAN single point with force-theorem magnetic anisotropy, stopped by an error, 3 runs (16 atoms, 54 k-points, spin-polarised): 29 to 49 s each on 16 vCPUs (AMD EPYC), summing to 1.8 min."]}}